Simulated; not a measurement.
{"formula": "AgSbF6", "space_group": "R-3", "property": "relaxed structure and formation energy", "method": {"name": "r²SCAN", "program": "dft", "known_error": "On oxides and halides in our tests, it missed measured formation enthalpies by 0.07 eV per atom and volumes by 1% on average. Its competing phases and elements may have used any of our builds. Put on one zero, their energies agreed within 0.13 meV per atom in nine of ten, but about one magnetic run in fifty ended in another state."}, "notes": ["A learned potential took the relaxation's first steps, and DFT finished it. No distortion of lower symmetry was looked for, except any that an order of spins or orbitals brings, so the crystal may be unstable against one.", "The values with spin–orbit coupling rest on a further run, with no atom moved. All the others leave it out.", "The hull is built from a list of measured and predicted phases of these elements, in the same method. Most of those were relaxed by a learned potential and then loosely by DFT, which in a few left the potential's cell as it was.", "In our tests the cohesive energies of 22 transition metals missed by 0.4 eV per atom on average, and a compound carries its elements' errors in proportion.", "The formation energy is relative to fcc Ag, rhombohedral Sb and F₂ molecules.", "r²SCAN puts Cu's and Ag's filled d levels too high, so such a compound's gap is typically 1 to 2 eV too narrow, and can close."], "values": {"formation_energy_eV_per_atom": -2.221, "energy_above_hull_meV_per_atom": 0, "cohesive_energy_eV_per_atom": 3.56, "band_gap_eV": 2.33, "gap_is_direct": true, "least_direct_gap_eV": 2.33, "density_g_per_cm3": 4.51, "volume_Å3_per_atom": 15.81, "magnetic_order": "none", "formation_energy_with_spin_orbit_eV_per_atom": -2.214, "band_gap_with_spin_orbit_eV": 2.24, "least_direct_gap_with_spin_orbit_eV": 2.24, "dimensions_of_bonding": 3, "is_polar": false, "nearest_neighbours_Å": {"Sb–F": 1.9, "Ag–F": 2.45}, "neighbours": {"Ag": "6 F at 2.45 Å [AgF₆ octahedron, angles 86 to 94°]", "Sb": "6 F at 1.90 Å [SbF₆ octahedron]", "F": "1 Sb at 1.90 Å and 1 Ag at 2.45 Å (Sb–F–Ag 135°)"}, "lowest_mixture_of_other_formulas": [{"formula": "Ag3Sb4F24", "space_group": "I-43d", "share_of_atoms": 0.912, "formation_energy_eV_per_atom": -2.239, "structure_is_from": "the Materials Project"}, {"formula": "Ag2F", "space_group": "P-3m1", "share_of_atoms": 0.055, "formation_energy_eV_per_atom": -0.847, "structure_is_from": "the Materials Project"}, {"formula": "Sb2F7", "space_group": "P2_1/m", "share_of_atoms": 0.033, "formation_energy_eV_per_atom": -2.489, "structure_is_from": "the Materials Project"}], "energy_above_that_mixture_meV_per_atom": -51}, "measured": ["Measured on AgSbF6 (KSbF6 type, cubic, Ia-3): density 4.75 g/cm³ (pycnometry).", "Measured on AgSbF6 (Ia-3): volume 14.70 Å³/atom (diffraction).", "Measured on AgSbF6 (Ia-3): volume 14.93 Å³/atom (diffraction)."], "structure": {"cell": {"a": 5.275, "c": 15.747}, "sites": [["Ag", "3a", 0, 0, 0], ["Sb", "3b", 0, 0, 0.5], ["F", "18f", -0.0118, 0.2867, 0.5701]], "relaxed_in": "r²SCAN", "before_relaxation": {"source": "a calculated one from the Alexandria database", "space_group": "R-3", "cell": {"a": 5.516, "c": 15.721}, "sites": [["Ag", "3a", 0, 0, 0], ["Sb", "3b", 0, 0, 0.5], ["F", "18f", 0.0037, 0.2863, 0.5711]]}}, "notes_on_the_results": {"notes": ["Through its 6 F, Ag shares corners with 6 Sb. Through its 6 F, Sb shares corners with 6 Ag.", "Another structure of this formula, a measured one (COD 1509330) in space group Ia-3, lies 4 meV per atom below the crystal, which counts as a tie, and its volume is about 9% smaller.", "No moments survive from a start with parallel spins.", "The band gap is direct, at Γ."]}, "run_times": {"relaxation_and_ground_state": ["The learned potential PET-MAD, first guess at the structure, which DFT may not use (8 atoms): 15 s on 4 vCPUs (AMD EPYC).", "r²SCAN single point, 3 runs (8 atoms): from 3 s (4×4×4 k-mesh) to 6 s (7×7×7 k-mesh) on 4 vCPUs (AMD EPYC), summing to 14 s.", "r²SCAN relaxation (8 atoms, 81 k-points, 7 steps): 6 s on 4 vCPUs (AMD EPYC).", "r²SCAN single point with band energies, 2 runs (8 atoms, 81 k-points): 4 s (bands at 12 k-points) and 5 s (bands at 90 k-points) on 4 vCPUs (AMD EPYC).", "r²SCAN+SOC single point with band energies (8 atoms, 4×4×4 k-mesh, bands at 9 k-points): 6 s on 4 vCPUs (AMD EPYC).", "Together these used 3.3 vCPU-minutes."]}}